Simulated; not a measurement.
{"formula": "C4H10I3NOPb", "space_group": "P2_12_12_1", "property": "band gap", "method": {"name": "HSE06, without phonons or spin–orbit coupling, but for the values that name the coupling", "program": "dft", "known_error": "In our tests on 56 compounds of Tl, Pb or Bi, HSE06 without spin–orbit coupling missed the measured gap by 0.5 eV on average, and was usually too wide."}, "notes": ["HSE06's band edges were sought on its k-mesh, at points where the ground state's bands lie at or near their edges, and where its own levels pointed to a narrower gap. So a place that symmetry doesn't fix is usually taken from those bands, and is only rough.", "The change that spin–orbit coupling makes to the gap is from HSE06 made self-consistent with it.", "HSE06's band edges weren't searched for again with the coupling, so its gap with that may really be narrower.", "If this is a halide perovskite, its gap with the coupling is far too narrow: in our tests by 0.5 eV with germanium, and in static cubic cells by 1.1 to 2.1 with tin and 1.5 with lead.", "Coordinates of k are in the reciprocal axes of the conventional cell."], "caution": "The crystal's structure or ground state is in some doubt; see the notes after the results.", "values": {"band_gap_eV": 3.83, "gap_type": "indirect", "valence_top_at": "near k = (0.2, 0.5, 0.44)", "conduction_bottom_at": "near k = (0.33, 0, 0)", "least_direct_gap_eV": 4.11, "least_direct_gap_at": "near k = (0.2, 0.5, 0.44)", "band_gap_with_spin_orbit_eV": 3.06, "least_direct_gap_with_spin_orbit_eV": 3.19}, "structure": {"cell": {"a": 8.175, "b": 8.691, "c": 16.327}, "sites": [["N", "4a", 0.2353, 0.1957, 0.3762], ["H", "4a", 0.0058, 0.2126, 0.318], ["H", "4a", 0.0195, 0.7936, 0.9152], ["H", "4a", 0.0534, 0.897, 0.8225], ["H", "4a", 0.0744, 0.1438, 0.7081], ["H", "4a", 0.0845, 0.547, 0.8455], ["H", "4a", 0.1169, 0.3569, 0.1961], ["H", "4a", 0.158, 0.1063, 0.2638], ["H", "4a", 0.1526, 0.4565, 0.2895], ["H", "4a", 0.2063, 0.2814, 0.4174], ["H", "4a", 0.2112, 0.0921, 0.4044], ["Pb", "4a", 0.0551, 0.7418, 0.521], ["C", "4a", 0.0544, 0.6489, 0.8086], ["C", "4a", 0.0856, 0.794, 0.8573], ["C", "4a", 0.1342, 0.2095, 0.3], ["C", "4a", 0.1832, 0.353, 0.2539], ["O", "4a", 0.147, 0.6474, 0.7349], ["I", "4a", 0.1686, 0.0038, 0.0776], ["I", "4a", 0.172, 0.5287, 0.0403], ["I", "4a", 0.2364, 0.7847, 0.3515]], "relaxed_in": "r²SCAN+rVV10", "starting_structure": "a measured one from the Crystallography Open Database"}, "ground_state": {"method": "r²SCAN+rVV10", "program": "dft", "energy_above_hull_meV_per_atom": 119, "band_gap_eV": 3.41, "band_gap_with_spin_orbit_eV": 2.66, "magnetic_order": "none"}, "notes_on_the_results": {"notes": ["The remaining notes are on the crystal's structure and ground state.", "The ground state's band edges weren't searched for again with spin–orbit coupling, so its gap with that may be too wide."]}, "run_times": {"this_property": ["HSE06 single point with band energies, 2 runs (80 atoms, 4 k-points): 67 s (bands at 9 k-points) and 72 s (bands at 2 k-points) on 32 vCPUs.", "HSE06+SOC single point with band energies (80 atoms, 4 k-points, bands at 2 k-points): 8.7 min on 32 vCPUs (Intel Xeon).", "Together these used 5.9 vCPU-hours."]}}